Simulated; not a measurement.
{"material": "amorphous Sn₆₆Ga₁₈In₁₆ oxide", "family": "amorphous oxide semiconductors", "design": {"base": "Sn", "second": "Ga", "second_percent": 18, "third": "In", "third_percent": 16, "fourth": null, "fourth_percent": 0}, "nominal_atomic_percent": {"Ga": 6.36, "In": 5.65, "O": 64.66, "Sn": 23.32}, "method": "The learned potential PET-MAD-S 1.6 cooled 6 melts of about 100 atoms (starting temperature 3500 to 3700 K) at 76 to 81 K/ps, with its pressure corrected to DFT's, to 45% of their starting temperature, and then to 300 K in a few ps. r²SCAN+rVV10 then relaxed each glass's atoms and volume at 0 K. Springs kept the hot anions from pairing. So fast a quench leaves more disorder than a real glass has, and the composition may really crystallise or unmix. VASP then calculated the cells in r²SCAN+rVV10 at one k-point, without spin. A cell counts as relaxed if no force is over 0.15 eV/Å. A learned potential proposes how the ions follow a strain or a field, and directions in which it slides are pinned. That can leave one cell's modulus a fifth too high. The moduli are Voigt's averages, an upper bound. Neighbours are counted within 1.32 times the cation's usual distance to its three nearest anions, and their means are over the cations. The mean bond length averages each kind of bond's median. The formation energy is from the elements' crystals and molecules, whose runs had their own cutoff and k-meshes, with no correction. The electrons' responses are plain r²SCAN's. ε∞ is from our DFT code, by perturbation theory on a 3×3×3 mesh, with the cells as VASP had relaxed them. The ions' part of κ is VASP's, with Born charges from a finite field at one k-point. The spectrum is VASP's, of independent electrons on a 3×3×3 mesh, with the empty bands raised by HSE06's shift. Tauc's line is fitted where α is 30,000 to 200,000 per cm, and no gap is given where it ends well below the cells' lowest transitions. The index is at 633 nm, from our DFT code's ε∞, with that spectrum's dispersion.", "check_against_measurements": {"summary": "Against measurements on dense films and bulk glasses of oxides and oxynitrides, this method's mean error, and its root-mean-square error in a change, were: density 1% low and 5% (45 cases); Young's modulus 18% low and 21% (29 cases); index 1% high and 3% (34 cases); dielectric constant κ 3% low and 37% (76 cases); Tauc gap 13% low and 23% (31 cases, and 1 with no value). Over amorphous materials of all sorts, they were 1% high and 2% for 50 bond lengths, and 1% high and 13% for 53 coordination numbers. No formation energy or thermal conductivity was compared. Those cases had ε∞ from VASP's finite field at one k-point, so the index and κ with our DFT code's ε∞ haven't been compared with measurements.", "properties": {"density": {"bar": "met", "least_change_taken_as_resolved": "12%"}, "Young's modulus": {"bar": "missed, with an error in a change of 21% (23% among films), against a bar of 11% and 64% for predicting no change", "least_change_taken_as_resolved": "26%"}, "refractive index": {"bar": "missed, with an error in a change of 4.1% among films, against a bar of 3.5% and 19% for predicting no change", "least_change_taken_as_resolved": "7%"}, "dielectric constant κ": {"bar": "missed, with an error in a change of 37% (45% among films), against a bar of 15% and 90% for predicting no change", "least_change_taken_as_resolved": "57%"}, "mean bond length": {"bar": "missed, with an error in a change of 2.7% among films, against a bar of 2% and 22% for predicting no change", "least_change_taken_as_resolved": "4%"}, "mean coordination number": {"bar": "missed, with an error in a change of 13% (15% among films), against a bar of 10% and 69% for predicting no change", "least_change_taken_as_resolved": "17%"}}}, "density_g_per_cm3": {"mean": 6.437, "standard_error": 0.075, "cells": 6}, "youngs_modulus_gpa": {"mean": 125.486, "standard_error": 5.873, "cells": 6}, "refractive_index": {"mean": 2.13, "standard_error": 0.016, "cells": 4}, "static_dielectric_constant": {"mean": 14.942, "standard_error": 1.004, "cells": 4}, "mean_coordination": {"mean": 5.616, "standard_error": 0.07, "cells": 6}, "mean_bond_length_angstrom": {"mean": 2.053, "standard_error": 0.004, "cells": 6}, "formation_energy_ev_per_atom": {"mean": -1.789, "standard_error": 0.005, "cells": 6}, "reuss_lower_bound_on_youngs_modulus_gpa": 119.65, "neighbours": {"Ga": {"O": {"number": 4.816, "median_distance_angstrom": 1.903}}, "In": {"O": {"number": 5.794, "median_distance_angstrom": 2.156}}, "O": {"Ga": {"number": 0.474, "median_distance_angstrom": 1.903}, "In": {"number": 0.51, "median_distance_angstrom": 2.156}, "Sn": {"number": 2.085, "median_distance_angstrom": 2.062}}, "Sn": {"O": {"number": 5.791, "median_distance_angstrom": 2.062}}}, "notes_on_the_results": {"remarks": ["HSE06's highest filled and lowest empty levels at Γ, which may be a defect's, lie 2.07, 2.46, 2.19, 2.28 eV apart in the cells. It puts the six levels on each side of the gap 1.13 eV further apart, on average, than r²SCAN does.", "No Tauc gap is given, since the fitted line ends below the cells' lowest transitions.", "The cells' own indices are 2.112, 2.094, 2.165, 2.149, and those cells' mean density is 6.505 g/cm³."]}, "run_times": ["r²SCAN response to a field in our DFT code, 4 runs (99 to 102 atoms): 28 to 32 s each on one H100."]}